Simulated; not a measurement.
{"material": "amorphous Zn₆₄Si₂₈In₈ oxide", "family": "amorphous oxide semiconductors", "design": {"base": "Zn", "second": "Si", "second_percent": 28, "third": "In", "third_percent": 8, "fourth": null, "fourth_percent": 0}, "nominal_atomic_percent": {"In": 3.45, "O": 56.9, "Si": 12.07, "Zn": 27.59}, "method": "One cell of this glass, which learned potentials quenched from the melt and DFT then relaxed. One cell's values scatter about the glass's. Springs kept the hot anions from pairing. So fast a quench leaves more disorder than a real glass has, and the composition may really crystallise or unmix. VASP then calculated the cells in r²SCAN+rVV10 at one k-point, without spin. A cell counts as relaxed if no force is over 0.15 eV/Å. A learned potential proposes how the ions follow a strain or a field, and directions in which it slides are pinned. That can leave one cell's modulus a fifth too high. The moduli are Voigt's averages, an upper bound. Neighbours are counted within 1.32 times the cation's usual distance to its three nearest anions, and their means are over the cations. The mean bond length averages each kind of bond's median. The formation energy is from the elements' crystals and molecules, whose runs had their own cutoff and k-meshes, with no correction. The electrons' responses are plain r²SCAN's. ε∞ is from our DFT code, by perturbation theory on a 3×3×3 mesh, with the cells as VASP had relaxed them. The ions' part of κ is VASP's, with Born charges from a finite field at one k-point. The spectrum is VASP's, of independent electrons on a 3×3×3 mesh, with the empty bands raised by HSE06's shift. Tauc's line is fitted where α is 30,000 to 200,000 per cm, and no gap is given where it ends well below the cells' lowest transitions. The index is at 633 nm, from our DFT code's ε∞, with that spectrum's dispersion.", "check_against_measurements": {"summary": "Against measurements on dense films and bulk glasses of oxides and oxynitrides, this method's mean error, and its root-mean-square error in a change, were: density 1% low and 5% (45 cases); Young's modulus 18% low and 21% (29 cases); index 1% high and 3% (34 cases); dielectric constant κ 3% low and 37% (76 cases); Tauc gap 13% low and 23% (31 cases, and 1 with no value). Over amorphous materials of all sorts, they were 1% high and 2% for 50 bond lengths, and 1% high and 13% for 53 coordination numbers. No formation energy or thermal conductivity was compared. Those cases had ε∞ from VASP's finite field at one k-point, so the index and κ with our DFT code's ε∞ haven't been compared with measurements.", "properties": {"density": {"bar": "met", "least_change_taken_as_resolved": "12%"}, "Young's modulus": {"bar": "missed, with an error in a change of 21% (23% among films), against a bar of 11% and 64% for predicting no change", "least_change_taken_as_resolved": "26%"}, "refractive index": {"bar": "missed, with an error in a change of 4.1% among films, against a bar of 3.5% and 19% for predicting no change", "least_change_taken_as_resolved": "7%"}, "dielectric constant κ": {"bar": "missed, with an error in a change of 37% (45% among films), against a bar of 15% and 90% for predicting no change", "least_change_taken_as_resolved": "57%"}, "mean bond length": {"bar": "missed, with an error in a change of 2.7% among films, against a bar of 2% and 22% for predicting no change", "least_change_taken_as_resolved": "4%"}, "mean coordination number": {"bar": "missed, with an error in a change of 13% (15% among films), against a bar of 10% and 69% for predicting no change", "least_change_taken_as_resolved": "17%"}}}, "atoms_in_the_cell": {"In": 4, "O": 58, "Si": 12, "Zn": 28}, "density_g_per_cm3": 4.519, "youngs_modulus_gpa": 73.722, "mean_coordination": 4.159, "mean_bond_length_angstrom": 1.904, "formation_energy_ev_per_atom": -2.066, "static_dielectric_constant": 9.483, "refractive_index": 1.829, "bulk_modulus_gpa": 76.65, "shear_modulus_gpa": 27.514, "electronic_dielectric_constant": 3.25, "hse06_gap_between_levels_at_gamma_ev": 3.253, "failures": [], "structure_from_the_learned_potential": {"cubic_cell_side_angstrom": 10.981, "positions_angstrom": {"In": [[8.934, 9.608, 0.303], [9.662, 8.531, 8.515], [6.812, 1.594, 4.159], [5.746, 10.381, 1.488]], "O": [[7.522, 2.284, 10.495], [10.877, 10.575, 5.184], [7.991, 9.279, 9.538], [5.327, 4.384, 3.904], [9.86, 6.931, 9.969], [3.863, 0.905, 7.839], [10.727, 9.765, 9.932], [7.656, 0.173, 0.993], [8.514, 0.754, 5.158], [0.679, 0.757, 0.455], [9.479, 7.293, 6.93], [4.77, 4.036, 0.764], [4.718, 1.919, 4.444], [4.076, 8.112, 9.15], [2.141, 6.132, 10.753], [5.643, 10.443, 5.992], [8.681, 9.05, 4.826], [10.726, 3.957, 10.345], [6.147, 6.293, 2.378], [2.725, 3.805, 4.048], [4.187, 9.505, 4.005], [8.013, 4.74, 0.898], [10.313, 7.136, 2.668], [4.05, 0.55, 1.838], [6.453, 10.551, 3.497], [1.809, 2.516, 8.832], [9.38, 4.418, 6.501], [2.168, 3.146, 1.227], [4.068, 3.898, 6.231], [0.42, 5.852, 4.804], [3.085, 8.857, 6.215], [4.215, 4.888, 8.617], [4.058, 1.919, 10.076], [6.662, 3.644, 8.565], [5.278, 10.109, 10.412], [8.826, 5.536, 4.171], [3.611, 6.873, 4.574], [0.253, 2.084, 6.117], [9.394, 2.074, 1.458], [1.823, 9.264, 0.572], [10.828, 4.53, 2.617], [6.818, 2.351, 2.145], [7.667, 3.205, 5.143], [6.481, 6.905, 10.743], [6.882, 1.032, 8.264], [2.192, 10.914, 9.538], [7.574, 8.431, 1.607], [1.736, 8.594, 3.784], [10.134, 9.762, 1.989], [9.122, 2.378, 8.248], [0.59, 1.498, 3.508], [9.091, 10.157, 7.148], [6.232, 8.068, 4.783], [6.447, 8.358, 7.573], [0.928, 5.017, 7.938], [2.349, 0.602, 5.131], [6.923, 5.628, 5.999], [4.932, 8.402, 1.372]], "Si": [[7.635, 2.352, 8.858], [10.34, 5.776, 3.549], [6.264, 7.448, 1.297], [0.757, 0.982, 5.068], [1.077, 10.392, 10.626], [7.871, 1.786, 1.024], [5.746, 9.588, 4.61], [2.892, 1.329, 9.046], [9.31, 10.346, 5.546], [3.055, 8.425, 4.613], [4.229, 3.474, 4.648], [8.183, 4.707, 5.45]], "Zn": [[2.25, 5.592, 4.565], [3.635, 10.818, 6.338], [0.764, 8.563, 2.183], [6.372, 4.388, 1.963], [9.73, 4.01, 1.07], [5.66, 4.619, 7.167], [10.728, 3.452, 8.348], [6.19, 8.447, 9.555], [10.576, 0.657, 2.117], [3.464, 6.403, 9.431], [8.33, 6.133, 10.695], [2.642, 4.067, 7.692], [10.699, 5.876, 6.67], [4.575, 8.376, 7.286], [1.235, 3.207, 2.933], [5.253, 3.81, 9.915], [0.422, 5.771, 9.926], [9.298, 2.304, 6.209], [5.54, 6.308, 4.227], [5.346, 0.583, 9.252], [2.988, 4.81, 0.729], [0.943, 2.562, 10.811], [7.173, 10.242, 7.516], [3.936, 2.242, 1.073], [7.714, 7.626, 6.14], [8.921, 8.47, 3.068], [3.426, 0.539, 3.576], [3.634, 9.0, 10.867]]}}, "structure_relaxed_by_dft": {"cubic_cell_side_angstrom": 10.931, "positions_angstrom": {"In": [[8.881, 9.55, 0.267], [9.646, 8.507, 8.462], [6.788, 1.565, 4.149], [5.716, 10.308, 1.454]], "O": [[7.48, 2.291, 10.448], [10.874, 10.498, 5.199], [7.932, 9.211, 9.454], [5.311, 4.343, 3.902], [9.812, 6.946, 9.952], [3.863, 0.933, 7.792], [10.658, 9.77, 9.859], [7.616, 0.161, 0.951], [8.532, 0.743, 5.079], [0.664, 0.766, 0.477], [9.426, 7.253, 6.907], [4.764, 4.034, 0.778], [4.694, 1.875, 4.423], [3.989, 8.085, 9.092], [2.118, 6.156, 10.785], [5.674, 10.433, 5.937], [8.665, 8.981, 4.795], [10.669, 3.959, 10.292], [6.109, 6.257, 2.384], [2.709, 3.778, 4.032], [4.182, 9.459, 3.984], [7.969, 4.725, 0.904], [10.245, 7.094, 2.631], [4.013, 0.517, 1.782], [6.451, 10.491, 3.44], [1.793, 2.525, 8.796], [9.343, 4.391, 6.493], [2.173, 3.133, 1.226], [4.049, 3.859, 6.217], [0.42, 5.837, 4.785], [3.042, 8.892, 6.189], [4.218, 4.888, 8.592], [4.056, 1.939, 10.024], [6.678, 3.663, 8.517], [5.25, 10.049, 10.341], [8.783, 5.49, 4.153], [3.614, 6.85, 4.646], [0.276, 2.068, 6.152], [9.341, 2.07, 1.47], [1.781, 9.215, 0.559], [10.798, 4.507, 2.601], [6.757, 2.318, 2.135], [7.613, 3.174, 5.152], [6.391, 6.817, 10.666], [6.86, 1.039, 8.209], [2.191, 10.879, 9.496], [7.509, 8.374, 1.551], [1.74, 8.522, 3.733], [10.055, 9.7, 1.967], [9.119, 2.339, 8.223], [0.524, 1.5, 3.525], [9.056, 10.113, 7.111], [6.231, 8.025, 4.74], [6.366, 8.302, 7.516], [0.968, 5.03, 7.914], [2.356, 0.63, 5.082], [6.889, 5.614, 5.982], [4.864, 8.338, 1.348]], "Si": [[7.622, 2.35, 8.812], [10.295, 5.747, 3.53], [6.195, 7.382, 1.269], [0.762, 0.979, 5.071], [1.063, 10.368, 10.574], [7.825, 1.772, 1.017], [5.75, 9.544, 4.569], [2.889, 1.345, 9.001], [9.295, 10.278, 5.51], [3.036, 8.401, 4.607], [4.205, 3.429, 4.636], [8.143, 4.678, 5.443]], "Zn": [[2.251, 5.569, 4.549], [3.696, 10.849, 6.257], [0.738, 8.497, 2.151], [6.35, 4.354, 1.986], [9.684, 3.995, 1.073], [5.634, 4.611, 7.141], [10.724, 3.422, 8.293], [6.125, 8.369, 9.49], [10.492, 0.632, 2.138], [3.402, 6.368, 9.408], [8.274, 6.101, 10.627], [2.659, 4.054, 7.654], [10.661, 5.851, 6.652], [4.494, 8.33, 7.251], [1.234, 3.163, 2.921], [5.293, 3.849, 9.892], [0.422, 5.772, 9.913], [9.26, 2.278, 6.189], [5.522, 6.264, 4.233], [5.332, 0.593, 9.213], [2.985, 4.809, 0.767], [0.934, 2.566, 10.776], [7.145, 10.176, 7.509], [3.951, 2.239, 1.071], [7.666, 7.585, 6.127], [8.83, 8.415, 3.026], [3.401, 0.514, 3.516], [3.584, 8.964, 10.809]]}}, "run_times": ["r²SCAN response to a field in our DFT code, 4 runs (100 to 102 atoms): 25 to 28 s each on one H100."]}